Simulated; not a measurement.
{"formula": "NiAsO3", "space_group": "P1", "property": "effective masses", "method": {"name": "r²SCAN+U without spin–orbit coupling or phonons, as the bare bands' conductivity masses, averaged over each edge's carriers at 300 K", "program": "The DFT code and BoltzTraP2 26.3.1"}, "notes": ["A carrier's mass is the harmonic mean over directions.", "The distance to the next band is the least at one k-point, among the states within 0.1 eV of the edge.", "The moments are held in their order, which a real crystal may have lost at 300 K. Another order, even of nearly the same energy, can halve or double a heavy mass.", "These masses can depend strongly on the U, and with the same U two codes differed by a quarter in one of our tests. Real carriers in such a crystal may hop as small polarons, which are left out.", "The remaining notes are on the crystal's structure and ground state.", "In our tests on oxides of divalent Mn or Ni, the gap in r²SCAN with a U was mostly too narrow, by up to 1.8 eV.", "r²SCAN+U can choose the wrong magnetic order, or give one to a crystal that really has none."], "caution": "Some of these results are doubtful; see the notes after them.", "values": {"electron_mass_mₑ": 3.7, "electron_masses_by_direction_mₑ": {"at 13° from [110]": 2.0, "at 13° from [1−10]": 4.7, "at 12° from the normal to the ab plane": 11}, "electron_density_of_states_mass_mₑ": 6.2, "effective_density_of_conduction_states_at_300_K_per_cm3": 3.9e+20, "distance_to_the_next_conduction_band_of_its_spin_eV": 0.14, "hole_mass_mₑ": 2.2, "hole_masses_by_direction_mₑ": {"at 17° from the normal to the ac plane": 1.0, "at 18° from a": 4.1, "at 14° from the normal to the ab plane": 7.1}, "hole_density_of_states_mass_mₑ": 2.8, "effective_density_of_valence_states_at_300_K_per_cm3": 1.2e+20, "distance_to_the_next_valence_band_of_its_spin_eV": 0.17}, "structure": {"cell": {"a": 4.609, "b": 5.269, "c": 5.251, "alpha": 100.73, "beta": 96.08, "gamma": 103.76}, "sites": [["Ni", "1a", 0, 0, 0], ["Ni", "1a", 0.0898, 0.3214, 0.5608], ["As", "1a", 0.4008, 0.868, 0.562], ["As", "1a", 0.6367, 0.4897, 0.1022], ["O", "1a", 0.1748, 0.7313, 0.7636], ["O", "1a", 0.2086, 1.0015, 0.3584], ["O", "1a", 0.3166, 0.2761, 0.8984], ["O", "1a", 0.446, 0.562, 0.3995], ["O", "1a", 0.7516, 0.0569, 0.6884], ["O", "1a", 0.8124, 0.2702, 0.2226]], "relaxed_in": "r²SCAN+U (U = 2.4 eV on Ni)", "starting_structure": "a calculated one from the Open Quantum Materials Database"}, "ground_state": {"method": "r²SCAN+U", "program": "dft", "energy_above_hull_meV_per_atom": 55, "magnetic_order": "antiferromagnetic"}, "notes_on_the_results": {"notes": ["The magnetic cell is twice as large as the crystal's primitive cell. That folds the bands, so the next band can be the same one, brought from another wavevector."], "on_the_method": {"known_error": "We have no test on magnets or on bands as narrow as its electrons', whose masses depend strongly on the functional and the U, and whose real carriers often hop as small polarons."}}, "run_times": {"this_property": ["r²SCAN+U single point with band energies, 6 runs (20 atoms, 168 k-points, spin-polarised): from 35 s (bands at 1 k-point) to 1.8 min (bands at 302 k-points) on 16 vCPUs (AMD EPYC), summing to 7.5 min.", "BoltzTraP2, band interpolation and Boltzmann transport (20 atoms, 10 bands, 645 irreducible k-points): 10 s on 4 vCPUs (Intel Xeon).", "Together these used 2.0 vCPU-hours."]}}